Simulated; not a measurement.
{"formula": "K3PuSb2Te6", "space_group": "C2/m", "property": "relaxed structure and formation energy", "method": {"name": "r²SCAN+rVV10", "program": "dft", "known_error": "On compounds of Pa to Cm in our tests, with or without rVV10, it missed over 50 measured formation enthalpies by 0.07 to 0.08 eV per atom and 147 volumes by 2.2% on average."}, "notes": ["A learned potential took the relaxation's first steps, and DFT finished it. No distortion of lower symmetry was looked for, except any that an order of spins or orbitals brings, so the crystal may be unstable against one.", "The hull is built from a list of measured and predicted phases of these elements, in the same method. Most of those were relaxed by a learned potential and then loosely by DFT, which in a few left the potential's cell as it was.", "In our tests the cohesive energies of Th to Cm missed by up to 1 eV per atom.", "The density takes Pu's mass number as 244.", "A label such as K1 counts that element's sites, in the structure's order.", "The formation energy is relative to bcc K, distorted δ-Pu (not its usual form, antiferromagnetic in r²SCAN+rVV10, unlike the real metal), rhombohedral Sb and trigonal Te.", "Our list of phases has no other structure of this formula, so none was compared.", "A partly filled 5f shell has several states in r²SCAN, and a calculation can end in one that is up to 0.1 eV per atom above the lowest, with another gap and another ranking of the magnetic orders.", "The moments on plutonium are the spins alone, without the orbital moment, which opposes the spin and is usually as large or larger. The real moments on plutonium, and their order, may be quite different, or they may vanish. With five 5f electrons plutonium's real moment is about 1 μB at most, and with six it is zero, so a larger spin here doesn't mean a larger real moment.", "Plutonium has no stable isotope, so this crystal is radioactive.", "With moments on an open 5f shell, the gap in r²SCAN+rVV10 was typically one to two thirds of HSE06's in our tests, both without spin–orbit coupling, which may narrow them.", "r²SCAN+rVV10 can choose the wrong magnetic order, or give one to a crystal that really has none."], "caution": "Some of these results are doubtful; see the notes after them.", "values": {"formation_energy_eV_per_atom": -0.889, "energy_above_hull_meV_per_atom": 4, "cohesive_energy_eV_per_atom": 3.15, "band_gap_eV": 0.97, "gap_is_direct": true, "least_direct_gap_eV": 0.97, "density_g_per_cm3": 5.32, "volume_Å3_per_atom": 35.67, "magnetic_order": "antiferromagnetic", "kind_of_order_is_decided_in_this_method": false, "net_moment_μB_per_formula_unit": 0.0, "dimensions_of_bonding": 3, "is_polar": false, "nearest_neighbours_Å": {"Sb–Te": 3.09, "Pu–Te": 3.15, "K–Te": 3.46}, "neighbours": {"K1": "6 Te (2 at 3.46 and 4 at 3.52 Å) [KTe₆ octahedron, angles 79 to 101°]", "K2": "6 Te (2 at 3.48, 2 at 3.51 and 2 at 3.53 Å) [KTe₆ octahedron, angles 79 to 100°]", "Pu": "6 Te (4 at 3.15 and 2 at 3.17 Å) [PuTe₆ octahedron, angles 86 to 94°]", "Sb": "6 Te (4 at 3.09 and 2 at 3.10 Å) [SbTe₆ octahedron, angles 86 to 93°]", "Te1": "2 Sb at 3.10 Å, 1 Pu at 3.17 Å and 3 K (1 at 3.46 and 2 at 3.51 Å)", "Te2": "2 Sb at 3.09 Å, 1 Pu at 3.15 Å and 3 K (1 at 3.48, 1 at 3.52 and 1 at 3.53 Å)"}, "lowest_mixture_of_other_formulas": [{"formula": "KSbTe2", "space_group": "R-3m", "share_of_atoms": 0.667, "formation_energy_eV_per_atom": -0.611, "structure_is_by_analogy": true}, {"formula": "KPuTe2", "space_group": "R-3m", "share_of_atoms": 0.333, "formation_energy_eV_per_atom": -1.457, "structure_is_from": "Alexandria"}], "energy_above_that_mixture_meV_per_atom": 4}, "structure": {"cell": {"a": 7.808, "b": 13.526, "c": 8.52, "beta": 107.91}, "sites": [["K", "2a", 0, 0, 0], ["K", "4g", 0, 0.334, 0], ["Pu", "2d", 0, 0.5, 0.5], ["Sb", "4h", 0, 0.1672, 0.5], ["Te", "4i", 0.2305, 0, 0.7118], ["Te", "8j", 0.2399, 0.3303, 0.71]], "relaxed_in": "r²SCAN+rVV10", "before_relaxation": {"source": "a calculated one from the Alexandria database", "space_group": "C2/m", "cell": {"a": 7.894, "b": 13.683, "c": 8.631, "beta": 107.78}, "sites": [["K", "2a", 0, 0, 0], ["K", "4g", 0, 0.333, 0], ["Pu", "2d", 0, 0.5, 0.5], ["Sb", "4h", 0, 0.1666, 0.5], ["Te", "4i", 0.231, 0, 0.7068], ["Te", "8j", 0.2376, 0.3309, 0.7061]]}}, "notes_on_the_results": {"notes": ["Through its 6 Te, Pu shares edges with 6 Sb. Through its 6 Te, Sb shares edges with 3 Pu and 3 Sb. That count leaves out K.", "The magnetic order is undecided, since the lowest states are too close to rank with confidence.", "The gap depends on the order: in r²SCAN+rVV10 and on the same k-points, another state, with a net moment of 5.0 μB per formula unit, has a gap that is 0.07 eV narrower.", "Its gap is called direct or indirect in the zone of the magnetic cell, which is twice as large as the crystal's primitive cell and folds its bands. Spin–orbit coupling, which is left out, splits the 5f bands of plutonium, and may change the band gap markedly.", "Its bands and formation energy have no values with spin–orbit coupling, since the further runs for that didn't find the crystal's gap again, even without the coupling. In r²SCAN+rVV10 their gaps are 0.83 eV with it and 0.91 eV without it, on their own k-mesh."]}, "run_times": {"relaxation_and_ground_state": ["The learned potential PET-OMat, first guess at the structure, which DFT may not use (12 atoms): 10 s on 4 vCPUs (AMD EPYC).", "r²SCAN+rVV10 single point, 3 runs (12 atoms, spin-polarised): from 4.8 min (30 k-points, light settings) to 13 min (3×3×3 k-mesh) on 4 vCPUs (Intel Xeon), summing to 24 min.", "r²SCAN+rVV10 single point, 11 runs (spin-polarised): from 43 s (12 atoms, 48 k-points, light settings) to 23 min (48 atoms, 12 k-points, light settings) on 16 vCPUs, summing to 47 min.", "r²SCAN+rVV10 relaxation, 8 runs (spin-polarised): from 3.9 min (12 atoms, 100 k-points, 2 steps) to 29 min (48 atoms, 16 k-points, 4 steps) on 16 vCPUs, summing to 1.8 h.", "r²SCAN+rVV10 single point with band energies, 4 runs (24 atoms, spin-polarised): from 3.7 min (18 k-points, bands at 10 k-points) to 17 min (80 k-points, bands at 80 k-points) on 16 vCPUs, summing to 47 min.", "r²SCAN+rVV10+SOC single point with band energies (24 atoms, 18 k-points, bands at 10 k-points): 20 min on 16 vCPUs (Intel Xeon).", "Together these used 61 vCPU-hours."]}}